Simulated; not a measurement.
{"formula": "LaCuZnP2", "space_group": "P3m1", "property": "Seebeck coefficient against doping and temperature", "of": {"carriers": "holes"}, "method": {"name": "Boltzmann equation at a constant relaxation time, on r²SCAN's bands with spin–orbit coupling", "program": "Our DFT code and BoltzTraP2 26.3.1", "known_error": "In our tests on 18 doped crystals with gaps under 1 eV in r²SCAN, it missed 76 measured coefficients by 24 μV/K in the median, and nine in ten by under 100."}, "notes": ["BoltzTraP2 interpolated the bands from 410 k-points that symmetry leaves distinct, and misses further points near the edges by about 1 meV.", "Each mass is that of one parabolic band with as many holes and the same conductivity or Seebeck coefficient. Those are of the holes alone, and count the undoped crystal's own among them.", "The values without an axis are for grains of all orientations side by side.", "While one sign of carrier conducts, the coefficient depends on how the relaxation time changes with energy, and not on its length. The second set of values has scattering in proportion to the density of states, which in doped crystals missed measurements by more, nearly always falling short, and sometimes had the wrong sign.", "Doping only moves the Fermi level in the static crystal's bands, which is crude at 10²¹ per cm³. Phonon drag and polarons are left out, and whether the crystal can be so doped or so heated isn't calculated."], "caution": "Some of these results are doubtful; see the notes after them.", "structure": {"cell": {"a": 4.055, "c": 6.789}, "sites": [["La", "1a", 0, 0, 0], ["Cu", "1b", "1/3", "2/3", 0.349], ["Zn", "1c", "2/3", "1/3", 0.6084], ["P", "1b", "1/3", "2/3", 0.7153], ["P", "1c", "2/3", "1/3", 0.2556]], "relaxed_in": "r²SCAN", "starting_structure": "a calculated one from the Alexandria database"}, "values": {"net_doping_per_cm3": [1e+18, 1e+19, 1e+20, 1e+21], "seebeck_coefficient_microvolt_per_K": {"300 K": [424, 263, 101, 42], "600 K": [-13, 189, 183, 80], "900 K": [-28, 21, 203, 114]}, "seebeck_coefficient_with_scattering_by_density_of_states_microvolt_per_K": {"300 K": [378, 209, 53, 14], "600 K": [40, 172, 111, 26], "900 K": [2, 34, 128, 41]}, "seebeck_coefficient_by_axis_microvolt_per_K": {"a": {"300 K": [432, 262, 98, 42], "600 K": [49, 221, 179, 80], "900 K": [9, 57, 208, 115]}, "c": {"300 K": [390, 270, 112, 42], "600 K": [-145, 95, 197, 81], "900 K": [-106, -61, 189, 114]}}, "conductivity_over_relaxation_time_1e18_per_ohm_m_s": {"300 K": [0.073, 0.69, 6.2, 43], "600 K": [0.71, 0.9, 5.6, 43], "900 K": [2.8, 2.9, 5.6, 41]}, "conductivity_over_relaxation_time_by_axis_1e18_per_ohm_m_s": {"a": {"300 K": [0.087, 0.83, 7.4, 48], "600 K": [0.73, 1.0, 6.5, 47], "900 K": [2.9, 3.0, 6.3, 46]}, "c": {"300 K": [0.044, 0.41, 3.9, 35], "600 K": [0.68, 0.69, 3.8, 34], "900 K": [2.7, 2.6, 4.2, 32]}}, "undoped_seebeck_coefficient_microvolt_per_K": {"300 K": -57, "600 K": -43, "900 K": -34}, "undoped_seebeck_coefficient_with_scattering_by_density_of_states_microvolt_per_K": {"300 K": 64, "600 K": 16, "900 K": -2}, "undoped_seebeck_coefficient_by_axis_microvolt_per_K": {"a": {"300 K": 59, "600 K": 19, "900 K": 3}, "c": {"300 K": -294, "600 K": -170, "900 K": -111}}, "undoped_conductivity_over_relaxation_time_1e18_per_ohm_m_s": {"300 K": 0.023, "600 K": 0.72, "900 K": 2.8}, "undoped_conductivity_over_relaxation_time_by_axis_1e18_per_ohm_m_s": {"a": {"300 K": 0.023, "600 K": 0.72, "900 K": 2.9}, "c": {"300 K": 0.023, "600 K": 0.71, "900 K": 2.8}}, "undoped_carriers_of_each_sign_per_cm3": {"300 K": 1.6e+17, "600 K": 5.5e+18, "900 K": 2.5e+19}, "fermi_level_below_the_valence_band_top_eV": {"300 K": [-0.07, -0.01, 0.09, 0.33], "600 K": [-0.11, -0.07, 0.06, 0.31], "900 K": [-0.11, -0.1, 0.01, 0.29]}, "conductivity_mass_in_electron_masses": {"300 K": [0.41, 0.41, 0.45, 0.65], "600 K": [0.47, 0.47, 0.51, 0.66], "900 K": [0.54, 0.54, 0.56, 0.69]}, "seebeck_mass_in_electron_masses": {"300 K": [0.76, 0.76, 0.79, 1.4], "600 K": [0.85, 0.85, 0.91, 1.4], "900 K": [1.0, 1.0, 1.1, 1.4]}, "highest_power_factor_over_relaxation_time_1e10_W_per_m_K2_s": {"300 K": 7.5, "600 K": 28, "900 K": 54}, "doping_at_that_power_factor_per_cm3": {"300 K": 1e+21, "600 K": 1e+21, "900 K": 1e+21}, "seebeck_coefficient_at_that_power_factor_microvolt_per_K": {"300 K": 42, "600 K": 80, "900 K": 114}, "with_a_coefficient_of_at_least_100_microvolt_per_K": {"highest_power_factor_over_relaxation_time_1e10_W_per_m_K2_s": {"300 K": 6.7, "600 K": 25}, "doping_at_that_power_factor_per_cm3": {"300 K": 5e+19, "600 K": 5e+20}, "seebeck_coefficient_at_that_power_factor_microvolt_per_K": {"300 K": 140, "600 K": 101}}, "gap_of_these_bands_eV": 0.25}, "ground_state": {"method": "r²SCAN", "program": "our DFT code", "energy_above_hull_meV_per_atom": 0, "magnetic_order": "none"}, "repeats": [{"of": "Boltzmann transport at a constant relaxation time", "report": ["It rests on VASP's bands in r²SCAN, with spin–orbit coupling. Only the bands were repeated. Any amount by which they were moved apart is set by the first code's gaps, and is unchecked. The interpolation, the sums and what is assumed of the scattering are the same for both codes.", "The bands then have a gap of 0.25 eV.", "At the same dopings, the Seebeck coefficients in μV/K are 426, 263, 102 and 42 at 300 K; −11, 194, 183 and 81 at 600 K; −28, 22, 204 and 115 at 900 K.", "Undoped, the coefficient is −56 at 300 K; −43 at 600 K; −33 at 900 K.", "The doped conductivities over the relaxation time, in 10¹⁸/(Ω m s), are 0.073, 0.69, 6.2 and 43 at 300 K; 0.69, 0.89, 5.6 and 43 at 600 K; 2.8, 2.8, 5.6 and 41 at 900 K."], "run_times": {"this_calculation": ["BoltzTraP2, band interpolation and Boltzmann transport (5 atoms, 10 bands, 410 irreducible k-points): 24 s on 4 vCPUs (AMD EPYC).", "BoltzTraP2, band interpolation and search for valleys (5 atoms, 10 bands, 410 irreducible k-points): 24 s on 4 vCPUs (AMD EPYC)."]}}], "notes_on_the_results": {"notes": ["The undoped crystal's own electrons and holes change the coefficient by 10 μV/K or more up to 10¹⁸ per cm³ at 300 K, up to 10¹⁹ at 600 K and up to 10²⁰ at 900 K, and the second set's often at heavier doping and lower temperature too. Those values, of which some even have their sign reversed, hang on the gap, and on giving electrons and holes the same relaxation time. r²SCAN usually makes a gap too narrow. HSE06 gives these bands a gap of 0.48 eV.", "The bands have a gap of 0.25 eV, against a gap of 0.26 eV without spin–orbit coupling. r²SCAN puts empty f bands too low and filled ones too high, so these results would be unreliable if the narrow f bands of La lay near a band edge, which this calculation doesn't tell.", "Within 0.3 eV of their top, the valence bands have maxima at Γ (one valley, shared by 2 bands).", "The undoped values hang on the gap, and the coefficient above all on the assumption that electrons and holes have the same relaxation time. At 300 and 600 K the two sets disagree even in its sign, so the bands alone don't settle it.", "The highest power factor is sought among the dopings of 10¹⁷ to 10²¹ per cm³ that give the coefficient the carriers' own sign, and leave the Fermi level within 0.5 eV of the gap. At 300, 600 and 900 K it is still rising at one of those limits. At 300 and 600 K its coefficient is under 100 μV/K in size, so the carriers' own conduction of heat would leave a poor thermoelectric.", "The remaining notes are on the crystal's structure and ground state.", "In r²SCAN, a gap as narrow as this crystal's is often half the real one, or less."]}, "run_times": {"this_property": ["Our DFT code, r²SCAN+SOC single point with band energies, 3 runs (5 atoms, 240 k-points): from 11 s (bands at 54 k-points) to 20 s (bands at 199 k-points) on 16 vCPUs (AMD EPYC), summing to 49 s.", "Our DFT code, r²SCAN+SOC single point with band energies (5 atoms, 240 k-points, bands at 23 k-points): 13 s on 4 vCPUs (AMD EPYC).", "BoltzTraP2, band interpolation and Boltzmann transport (5 atoms, 10 bands, 410 irreducible k-points): 23 s on 4 vCPUs (Intel Xeon).", "BoltzTraP2, band interpolation and search for valleys (5 atoms, 10 bands, 410 irreducible k-points): 43 s on 4 vCPUs (Intel Xeon).", "Together these used 18 vCPU-minutes."]}}